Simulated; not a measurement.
{"formula": "Ag2CuAsO4", "space_group": "P1", "property": "point defect", "of": {"defect": "F on O's site", "site": ["O", "1a", 0.0924, 0.2628, 0.2618]}, "method": {"name": "r²SCAN supercell at one k-point, searched from several starting structures in PBEsol, corrected for its size, and set against HSE06's band edges", "program": "VASP 6.6.1, with our DFT code for the band edges and the permittivity, and pydefect 0.10.1 for the correction", "known_error": "Twenty donors' levels were 0.15 eV from measured ones on average, but the seven deeper than 0.1 eV were 0.4 off and the worst 1.4; formation energies were 0.5 eV off for Schottky and Frenkel pairs, nearly all in halides, and a like calculation of neutral oxygen vacancies was 0.8 eV off."}, "notes": ["Only the nearest neighbours are listed, so longer bonds may be left out.", "The remaining notes are on the crystal's structure and ground state.", "r²SCAN binds monovalent Cu in oxides too weakly against divalent Cu and the metal, by about 0.1 eV for each Cu atom in our test against measurement. So it makes Cu₂O unstable against CuO and Cu, though the real one is stable.", "r²SCAN puts Cu's and Ag's filled d levels too high, so such a compound's gap is typically 0.8 to 1.5 eV too narrow, and can close."], "caution": "Some of these results are doubtful; see the notes after them.", "values": {"host_band_gap_eV": 1.1, "stable_charges": [1, -1], "transition_levels": [{"charges": "+1/-1", "above_valence_band_eV": 0.86, "below_conduction_band_eV": 0.24}], "formation_energy_with_fermi_level_at_valence_band_top_eV": {"+1": 0.19, "-1": 1.9}, "formation_energy_with_fermi_level_in_mid_gap_eV": 0.74, "growth_for_these_energies": {"favours_the_defect": "most", "chemical_potentials_from_elements_at_0_K_eV": {"F": -2.54, "O": -1.12}, "in_equilibrium_with": ["the phases into which the crystal would decompose, in its place", "solid Ag₃AsO₄ (structure by analogy)", "solid Ag₂F from the Materials Project", "solid AgAsO₃ from the Materials Project"]}}, "structure": {"cell": {"a": 4.998, "b": 5.058, "c": 5.294, "alpha": 63.7, "beta": 64.95, "gamma": 85.22}, "sites": [["Ag", "1a", 0, 0, 0], ["Ag", "1a", 0.1661, 0.7502, 0.5344], ["Cu", "1a", 0.3814, 0.6061, 0.9755], ["As", "1a", 0.7407, 0.3126, 0.4837], ["O", "1a", 0.0924, 0.2628, 0.2618], ["O", "1a", 0.5272, 0.9908, 0.6308], ["O", "1a", 0.6147, 0.5976, 0.2576], ["O", "1a", 0.753, 0.3794, 0.7667]], "relaxed_in": "r²SCAN", "starting_structure": "a calculated one from the Alexandria database"}, "ground_state": {"method": "r²SCAN", "program": "our DFT code", "energy_above_hull_meV_per_atom": 71, "magnetic_order": "none"}, "notes_on_the_results": {"notes": ["Charges from +1 to −1 were calculated, in a supercell of 64 atoms whose images lie 10.1 Å apart. There, at one mean-value k-point, away from Γ, VASP relaxed 13 defect structures with PBEsol, and then, with r²SCAN, the best at each charge that the defect held. A relaxation stops, often at its first step in the second functional, once it is predicted to gain under 4 meV more in the first or 8 meV in the second, and that gain is counted. One that runs out of steps may have up to 50 meV left. The size correction (after Kumagai and Oba) uses a static permittivity of 10.7 to 12.7 by axis. Of three sites it is on the one that is lowest at a charge of +1, by 0.01 and 0.16 eV in PBEsol. Its other charges were started only there, and on another site its levels may differ. Of the four sites that O has, only three were calculated.", "Aligned by the mean electrostatic potential, HSE06's valence-band top lies 0.74 eV below r²SCAN's, and its conduction-band bottom 0.04 eV above r²SCAN's, whose gap is 0.31 eV with the supercell's settings. Unless it is said below, a deep level stays put while those edges move, so its depth changes by that edge's shift.", "The level (+1/−1) takes more than one electron at once (negative U), and there the charge 0 lies 0.13 eV higher by a hydrogen-like estimate.", "At a charge of +1, it has 1 As at 1.78 Å, where O had 1 As at 1.72 Å and 1 Cu at 1.91 Å (of which 1 Cu is now 2.60 Å away), and lies 0.3 Å off the site, and one Cu atom has moved 1.0 Å away from the defect's site. At a charge of −1, it has 1 Cu at 1.85 Å, where O had 1 As at 1.72 Å and 1 Cu at 1.91 Å (of which 1 As is now 3.20 Å away), and lies 0.5 Å off the site, and one As atom has moved 1.0 Å away from the defect's site.", "These energies put the crystal 71 meV per atom above its competing phases of other formulas, so it is taken as level with them, which narrows the chemical potentials' range or fixes them.", "F₂ and O₂ are taken as no richer than at 1000 K and 1 bar, and all else is at 0 K. No growth is in equilibrium with so unstable a crystal. Its own atoms' chemical potentials are on average 0.07 eV higher than those that are used, and one element's may be many times that, which would shift the formation energies, but not the levels."]}, "run_times": {"this_property": ["Our DFT code, r²SCAN single point (8 atoms, 100 k-points): 7 s on 4 vCPUs (Intel Xeon 6975P-C).", "Our DFT code, HSE06 single point with band energies (8 atoms, 150 k-points, bands at 2 k-points): 2.1 min on 16 vCPUs (AMD EPYC).", "Our DFT code, r²SCAN single point with band energies (8 atoms, 180 k-points, bands at 4 k-points): 24 s on 4 vCPUs (Intel Xeon 6975P-C).", "Our DFT code, r²SCAN DFPT Γ-point phonons, permittivity and Born charges with their ground state (8 atoms, 216 k-points, further k-points of its own for the field's response): 1.9 min on 16 vCPUs (AMD EPYC).", "pydefect, finite-size charge corrections, 12 runs: 2 to 4 s each on 4 vCPUs, summing to 29 s.", "Its runs, timed or not, include those on the perfect crystal, and any on an element, but not those behind its hull of competing phases."]}}